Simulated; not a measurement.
{"formula": "TiPtGa", "space_group": "P6_3/mmc", "property": "surface energy and work function", "of": {"face": "(0 0 0 1)", "terminations": ["PtGa, with Ti at 1.37 Å beneath it as cut", "Ti, with PtGa at 1.41 Å beneath it as cut"]}, "method": {"name": "r²SCAN on a slab", "program": "dft", "known_error": "In our r²SCAN tests on four faces of Fe and Ni, work functions were 0.25 to 1.0 eV too low, and Fe's mean surface energy matched measurement; other magnets' are untested."}, "notes": ["Those differ slightly, which adds to the error of any difference between the runs, and can by itself fail a check.", "The slab was started in the crystal's magnetic order, and no other was tried at the face.", "The surface stress is rough: in our test on one face of a metal, it went from 0.8 to 1.9 N/m with the mesh and the thickness.", "The moments are sizes, for each element's outermost atoms, however deep those lie. Each is within a sphere whose radius is about 0.4 of its atom's shortest bond, so a change in that bond at the face changes the value by that alone.", "The cut breaks 18.2 Ti–Ga (2.87 Å), 18.2 Ti–Pt (2.87 Å), 12.1 Pt–Ga (2.78 Å) and 6.1 Ti–Ti (2.73 Å) bonds per nm², for the two new faces together.", "The slab's two sides differ, so its energy and stress are their means, and any pair of numbers is in the order of the terminations.", "The slab is bare and stoichiometric. A learned potential (PET-OMat) chose its cut and starting positions, from which r²SCAN relaxed it, with its middle held. A reconstruction may have been missed, and no other thickness was tried.", "The values leave out spin–orbit coupling.", "The remaining notes are on the crystal's structure and ground state.", "A real form can lie above another if it is made at high pressure or temperature. DFT can also misrank two forms, as r²SCAN puts rutile above anatase, and hcp Co above bcc."], "caution": "The crystal's structure or ground state is in some doubt; see the notes after the results.", "values": {"mean_surface_energy_J_per_m2": 1.47, "work_function_eV": [4.83, 3.18], "mean_tensile_surface_stress_averaged_over_directions_N_per_m": 1.6, "outer_atoms_move_out_from_slab_middle_A": [{"Pt": -0.23, "Ga": 0.09}, {"Ti": -0.28}], "moment_within_spheres_of_topmost_atoms_μB": [{"Ti": 0.15}, {"Ti": 0.53}], "their_moment_within_spheres_in_the_crystal_μB": [{"Ti": 0.42}, {"Ti": 0.42}]}, "structure": {"cell": {"a": 4.365, "c": 5.558}, "sites": [["Ti", "2a", 0, 0, 0], ["Pt", "2c", "1/3", "2/3", 0.25], ["Ga", "2d", "1/3", "2/3", 0.75]], "relaxed_in": "r²SCAN", "starting_structure": "a calculated one from the Materials Project", "slab": {"atoms": 12, "thickness_A": 11.1, "surface_cell": {"a": 4.36, "b": 4.36, "gamma": 120.0}}}, "ground_state": {"method": "r²SCAN", "program": "dft", "energy_above_hull_meV_per_atom": 17, "magnetic_order": "antiferromagnetic"}, "notes_on_the_results": {"notes": ["Another cut of this face gives 1.4 J/m², as the mean of its two sides.", "The remaining notes are on the crystal's structure and ground state.", "The crystal lies 17 meV per atom above another structure of this formula, one built by analogy with a form of HfPtGa, in space group P-62c.", "DFT often gives a metal weak moments that the real one lacks, so this one's may not be real.", "In its magnetic order, a distortion shifts atoms by up to 0.02 Å, which is averaged out in the structure that is given."]}, "run_times": {"this_property": ["The learned potential PET-OMat, first guess at the structure, which DFT may not use (12 atoms): 8 s on 4 vCPUs (AMD EPYC).", "The learned potential PET-OMat, screening and relaxations of candidate slabs, 3 runs (at most 96 atoms): from 31 s (1 face) to 4.1 min (12 faces) on 16 vCPUs, summing to 5.2 min.", "r²SCAN relaxation in a fixed cell, 2 runs (spin-polarised, cell with vacuum, 5 steps): 25 s (12 atoms, 81 k-points) and 2.3 min (36 atoms, 36 k-points) on 16 vCPUs (AMD EPYC).", "r²SCAN single point, 8 runs (spin-polarised): from 26 s (12 atoms, 169 k-points, cell with vacuum) to 6.6 min (60 atoms, 39 k-points, cell with vacuum) on 16 vCPUs (AMD EPYC), summing to 20 min.", "r²SCAN relaxation in a fixed cell, 2 runs (spin-polarised, cell with vacuum, 5 steps): 8.4 min (24 atoms, 45 k-points) and 2.2 h (60 atoms, 18 k-points) on 16 vCPUs (AMD EPYC).", "Together these used 45 vCPU-hours.", "These runs were for 4 cuts of its faces together."]}}